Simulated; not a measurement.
{"property": "capture of carriers at a defect's level", "host": "monoclinic ZrO₂", "formula": "ZrO2", "space_group": "P2_1/c", "defect": "Pd on a site of Zr", "symbol": "Pd_Zr", "level": "(-3/-4)", "series": ["Capture at the levels of Pd_Zr in monoclinic ZrO₂", "Capture at the (-3/-4) level of Pd_Zr in monoclinic ZrO₂, alone and with a neighbouring defect", "Capture at the (-3/-4) level of defects on a site of Zr in monoclinic ZrO₂", "Capture at the (-3/-4) level of Pd on a cation's site, in several hosts"], "method": "Every value is calculated by DFT, and not measured, in our plane-wave PAW DFT code. Each is under its method's name: the screened hybrid HSE06; DD-r²SCAN, which is r²SCAN with a share of 1/ε∞ = 0.206 of unscreened exact exchange; the middle-range hybrid HISS; or plain r²SCAN, whose gap is too narrow. The cell has 144 sites, on r²SCAN's lattice, with one mean-value k-point and smooth cutoffs centred on 510 eV (HSE06 and HISS) and 540 eV (DD-r²SCAN and r²SCAN). Each charge's start came from a search of many sites, shapes and spins in r²SCAN and HSE06. HSE06 relaxed those starts. To find two states that a downhill path joins, one charge's structure is then given the other charge and relaxed. Each method relaxed both states at those spins, and followed each along the line through the minima, with closed shells kept unpolarised. Lower electronic states were searched for at both minima's structures, and not at the other points. The points take a looser SCF tolerance than the default, which moved a test's energy by under 0.2 meV. Where the carrier leaves its orbital on the defect, the difference of the two curves is extended as a straight line. Levels have Kumagai and Oba's correction (Phys. Rev. B 89, 195205), and count from that method's own band edges. The ions beyond the cell are added, as a second vibration that a point charge displaces, to the relaxation energies, Huang–Rhys factors, light, barriers and cross-sections. Cross-sections follow Alkauskas, Yan and Van de Walle (Phys. Rev. B 90, 075202), on each method's anharmonic curves. All take HSE06's electron–phonon coupling with the bands within 26 meV of the edge, uncorrected for the cell's charge, and a point charge's Sommerfeld factor at HSE06's harmonic mean mass. That analysis is by our own code. There is no spin–orbit coupling, dispersion term, vibrational entropy or narrowing of the gap by vibrations.", "lab_check": {"result": "This kind missed most of the marks that were set before it was compared with measurements. Only its levels passed. The figures are HSE06's, mostly for Si, Ge and GaN, and no gate oxide or silicon nitride was checked.", "levels": "Passed in HSE06 and DD-r²SCAN, and missed in the other two. 55 of 57 were found, and missed by 0.13 eV on average (10% of the gap), and by up to 0.67. DD-r²SCAN's missed by 0.13, HISS's by 0.18 and r²SCAN's by 0.28. Differences within a host missed by 0.14 eV, which is 90% of their mean size, though those over 0.2 eV had the right sign in 93% of pairs. The only three in oxides (Ga₂O₃ and ZnO) were all about 0.4 eV too shallow (34 to 71% of their depth). HSE06's gaps of GaN and AlN are 8% too narrow, and the other hybrids' 5 to 16% too wide. Oxides' gaps may be further off.", "relaxation_energies": "Missed. 20 were too large by 0.17 eV on average (53% of the measured mean), as an offset and not a factor, and the other hybrids' were larger still. In GaN about 0.07 eV of that comes from how the measured ones are defined. Changes within a host were good to 28%, and those over 0.1 eV had the right sign in 96% of pairs. Ten phonon energies were 37% too low, largely as they leave out the ions beyond the cell.", "light": "Missed. All 16 energies were too low, by 0.45 eV on average (17%; DD-r²SCAN's missed by 12% and HISS's by 11%) and by up to 1.3 in ZnO, though changes over 0.2 eV within a host all had the right sign. Ten widths in GaN were within 11% on average, but their order was unreliable.", "cross_sections": "Missed badly. 30 of 44 got a value. The 16 that release under three times their relaxation energy were off by a median factor of 10, and by up to 10⁵. The other 14 were off by a median factor of about 6,000, and by up to 10¹⁰ or more, nearly all too low, as were all 7 at attractive centres.", "barriers": "Missed. The cross-sections' own had a value for only 11, which missed by 0.02 eV on average, or as much as their size. Of the 16 classical barriers on the curves, 8 were under 0.1 eV, and the rest were 0.12 to 2.3 eV. So a high barrier or a small cross-section here doesn't show that the real capture is slow."}, "known_error": "A random sample, of 69 levels of 25 defects, was repeated in HSE06 in a cell about twice as large, at one k-point. In gaps over 2 eV the levels moved by 0.3% of the gap on average, the relaxation energies by 1.5% of their mean and the barriers by 5% of theirs. In narrower gaps those were 1.3%, 7% and 27%, the last mostly in a few cases. Cross-sections typically moved under twofold, but at worst by over 10⁵ (in Ge). By the later, fuller set of those repeats, about one in nine distances between the minima, and one in seven Huang–Rhys factors, moved by 10% or more. Searching 26 crossings in all coordinates changed their barriers by about 20% of their mean, and lowered 5 by over 0.1 eV. In a small cell, VASP's HSE06 repeated 172 sums of the two relaxation energies to 0.3% of their mean in the wider gaps, and to 0.5% in the narrower. In one more it ended in another electronic state, and was 55% higher. A barrier that rests on an extended curve is rough. Searching 47 defects again, with three times the random moves, found a state that was over 0.1 eV lower at 5 of their 154 stable charges (3%), all in oxides.", "definitions": "Q is the mass-weighted distance along the straight line from the higher charge's minimum (x = 0) to the lower's (x = 1). A charge's relaxation energy is its energy at the other's structure above its own minimum. Its phonon energy is from the cell's curvature along Q about that minimum, and its Huang–Rhys factor counts the phonons in its relaxation. A barrier on the curves is the least classical energy at which the two states meet, with the carrier at its band's edge. Tunnelling or a crossing off the line can make a real activation energy far lower, and a repulsive centre's field adds to it. Marcus's is (released − λ)²/4λ, for the mean relaxation energy λ, where the two are within twofold. A capture is inverted if it releases more than the final charge's relaxation energy. Light's energies are vertical ones, between the level and that band's edge. They're given where they lie in the gap and both charges keep the carrier on the defect, and don't show that it glows. A width is at half height, for a Gaussian. It takes one vibration along the line for all those in the cell, and so is narrower than they would give wherever soft and stiff ones both take part. A cross-section is for direct capture by many phonons alone, into one final structure, and is the coefficient over √(3kT/m), with the density-of-states mass. It leaves out capture through excited or hydrogen-like states, other vibrations, Auger capture and light, so a real one can be far larger. The carrier is taken to be in its band, though many oxides trap holes by themselves. A host's atom between the sites, with an empty site beside it, has sometimes just swung aside by about 1 Å, with its bonds whole. A small v is a vacancy.", "notes_with_values_in_HSE06_unless_they_name_another_method": ["In this host HSE06 traps a hole with no defect, about 0.18 eV from its band's edge. So a defect binds one only by as much as its level is deeper than that.", "Some of these results are doubtful; see the notes after them."], "band_gap_eV": {"HSE06": 5.29, "DD-r²SCAN": 6.01, "HISS": 6.14, "r²SCAN": 4.15}, "level_above_valence_band_eV": {"HSE06": 4.57, "DD-r²SCAN": 5.11, "HISS": 5.56, "r²SCAN": 3.69}, "distance_between_the_minima_u½Å": {"HSE06": 12.85, "DD-r²SCAN": 12.75, "HISS": 12.54, "r²SCAN": 12.94}, "longest_move_of_an_atom_Å": {"HSE06": 1.13, "DD-r²SCAN": 1.11, "HISS": 1.1, "r²SCAN": 1.12}, "part_of_each_relaxation_energy_from_ions_beyond_the_cell_eV": 0.27, "states": [{"charge": -3, "net_spin_μB": 1, "structure_in_HSE06": "One Pd lies 0.74 Å from a 7-fold site of Zr, with 4 O at 2.09 to 2.26 Å.", "relaxation_energy_eV": {"HSE06": 1.83, "DD-r²SCAN": 1.95, "HISS": 2.03, "r²SCAN": 1.74}, "phonon_energy_meV": {"HSE06": 20, "DD-r²SCAN": 21, "HISS": 20, "r²SCAN": 21}, "Huang_Rhys_factor": {"HSE06": 80.0, "DD-r²SCAN": 84.0, "HISS": 89.0, "r²SCAN": 73.0}}, {"charge": -4, "net_spin_μB": 0, "structure_in_HSE06": "One O lies between the sites, with 3 Zr at 1.98 to 2.82 Å, 1 Pd at 2.02 Å and 1 O at 2.42 Å. One Pd lies between the sites, with 2 O at 2.02 to 2.04 Å and 2 Zr at 2.66 to 2.82 Å. A 7-fold site of Zr is empty, 2.62 Å from the O and 1.41 Å from the Pd. A 3-fold site of O is empty, 1.02 Å from the O and 1.08 Å from the Pd. The two empty sites are 2.07 Å apart. Those two atoms are 2.02 Å apart.", "relaxation_energy_eV": {"HSE06": 1.72, "DD-r²SCAN": 1.76, "HISS": 1.89, "r²SCAN": 1.39}, "phonon_energy_meV": {"HSE06": 22, "DD-r²SCAN": 22, "HISS": 22, "r²SCAN": 22}, "Huang_Rhys_factor": {"HSE06": 70.0, "DD-r²SCAN": 70.0, "HISS": 76.0, "r²SCAN": 54.0}}], "electron_capture": {"reaction": "Pd_Zr(-3) + e⁻ → Pd_Zr(-4)", "centre": "repulsive", "energy_released_eV": {"HSE06": 0.72, "DD-r²SCAN": 0.9, "HISS": 0.58, "r²SCAN": 0.46}, "Marcus's_barrier_eV": {"HSE06": 0.16, "DD-r²SCAN": 0.12, "HISS": 0.24, "r²SCAN": 0.2}, "absorbed_light_that_frees_the_carrier_eV": {"HSE06": 2.55, "DD-r²SCAN": 2.85, "HISS": 2.6, "r²SCAN": 2.2}, "no_cross_section": "No usable electron–phonon coupling was obtained."}, "hole_capture": {"reaction": "Pd_Zr(-4) + h⁺ → Pd_Zr(-3)", "centre": "attractive", "energy_released_eV": {"HSE06": 4.57, "DD-r²SCAN": 5.11, "HISS": 5.56, "r²SCAN": 3.69}, "barrier_rests_on_an_extended_curve_in": "HSE06 and HISS", "barrier_on_the_curves_eV": {"DD-r²SCAN": "not found, as too few points count", "HISS": "over 2.5"}, "Marcus's_barrier_eV": {"HSE06": 1.11, "DD-r²SCAN": 1.43, "HISS": 1.66, "r²SCAN": 0.72}, "emitted_light_eV": {"HSE06": 2.74, "DD-r²SCAN": 3.16, "HISS": 3.53, "r²SCAN": 1.95}, "its_width_at_0_K_eV": {"DD-r²SCAN": 0.4, "r²SCAN": 0.39}, "no_cross_section": "No usable electron–phonon coupling was obtained."}, "agreement_between_methods": {"the_level_lies": {"in the gap's upper half": "HSE06, DD-r²SCAN, HISS and r²SCAN"}, "the_lower_barrier_on_the_curves_is": {"the electron's": "HSE06, HISS and r²SCAN"}, "the_electron's_capture_is": {"not inverted": "HSE06, DD-r²SCAN, HISS and r²SCAN"}, "the_hole's_capture_is": {"inverted": "HSE06, DD-r²SCAN, HISS and r²SCAN"}, "range_of_λ_among_the_hybrids_as_percent_of_its_mean": 10}, "atoms_in_HSE06": {"orbital_that_takes_the_carrier": "By Löwdin's projections at x = 0.5 and one k-point, which can make like atoms differ, it has 72% on Pd1 (mostly d), and 1% on the half of the atoms that is furthest from the defect.", "bonds_and_near_distances_that_change_most_Å_from_-3_to_-4": ["O4–Pd1 2.261 → 3.330", "Zr3–O3 3.799 → 2.816", "Zr1–Pd1 3.563 → 2.660", "Zr2–Pd1 3.688 → 2.819", "O2–Pd1 2.120 → 2.738", "O3–Pd1 2.164 → 2.020"], "columns": "atom | place at x = 0, in Å from the defect's middle | move to x = 1, in Å | moments at x = 0 and 1, in μB | Bader charges likewise", "nearest_atoms": ["Pd1 | 0.00 0.00 0.00 | -1.06 0.22 -0.33 | 0.76 0.00 | 0.63 0.10", "O2 | 1.06 1.62 0.86 | -0.05 -0.08 0.01 | 0.03 0.00 | -1.32 -1.34", "O3 | -1.61 1.05 -0.99 | 0.34 0.81 -0.51 | 0.05 0.00 | -1.27 -1.21", "O4 | 1.55 -1.25 1.07 | -0.01 -0.02 0.05 | 0.07 0.00 | -1.34 -1.35", "Zr1 | -2.12 0.34 -2.84 | 0.07 0.04 0.04 | 0.01 0.00 | 2.71 2.61", "Zr2 | -2.67 2.53 -0.26 | 0.06 0.04 0.03 | 0.01 0.00 | 2.69 2.62", "O5 | -1.02 1.91 -3.61 | 0.13 -0.19 -0.27 | 0.00 0.00 | -1.35 -1.32", "Zr3 | 0.70 2.98 -3.30 | -0.07 -0.06 0.03 | 0.00 0.00 | 2.71 2.72"]}, "curves_in_HSE06": {"columns": "x | Q in u½Å | the cell's energy in eV above its own minimum, of Pd_Zr(-3) | of Pd_Zr(-4). Brackets mark a point that the curve leaves out, as one charge's electrons are changing their state there or before it, and a dash one that wasn't obtained.", "points": ["-0.48 | -6.13 | 2.641 | (3.737)", "-0.37 | -4.70 | 1.430 | 2.743", "-0.25 | -3.23 | 0.626 | 2.080", "-0.14 | -1.78 | 0.177 | 1.682", "0.00 | 0.00 | 0.000 | 1.445", "0.10 | 1.28 | 0.076 | 1.398", "0.20 | 2.57 | 0.274 | 1.408", "0.30 | 3.85 | 0.541 | 1.425", "0.40 | 5.14 | 0.817 | 1.383", "0.50 | 6.42 | 1.053 | 1.236", "0.60 | 7.71 | 1.224 | 0.978", "0.70 | 8.99 | (1.294) | 0.654", "0.80 | 10.28 | (1.297) | 0.333", "0.90 | 11.56 | (1.360) | 0.092", "1.00 | 12.85 | (1.561) | 0.000", "1.13 | 14.46 | (2.086) | 0.165", "1.24 | 15.91 | (2.846) | 0.601", "1.36 | 17.53 | (4.003) | 1.380", "1.51 | 19.36 | (5.583) | 2.572"]}, "host_crystal": {"primitive_cell_Å": ["5.1534 0.0000 -0.0098", "0.0000 5.2249 0.0000", "-0.8617 0.0000 5.2606"], "supercell_matrix": [[-1, -2, -1], [1, -2, 1], [-2, 1, 1]], "nearest_image_Å": 12.5, "means_over_directions_in_r²SCAN": {"optical_permittivity": 4.86, "static_permittivity": 20.1, "mean_longitudinal_optical_phonon_meV": 87}, "masses_of_one_band_and_valley_in_HSE06": {"electron": {"density_of_states": 3.1, "harmonic_mean": 1.4}, "hole": {"density_of_states": 3.3, "harmonic_mean": 2.6}}}, "notes_on_the_results": {"notes_with_values_in_HSE06_unless_they_name_another_method": ["In Pd_Zr(-4), Pd has left its site.", "At the other charge's structure Pd_Zr(-4) has a lower electronic state than the one whose values are given: by 0.31 eV in HSE06 (net spin 2 μB), 0.39 eV in DD-r²SCAN (net spin 2 μB), 0.58 eV in HISS (net spin 2 μB) and 0.17 eV in r²SCAN (net spin 2 μB).", "When the lowest Pd_Zr(-4) was given a hole, it relaxed to a state 0.53 eV above the lowest Pd_Zr(-3).", "In HSE06 and HISS the carrier changes its orbital on the defect between the minima. The curves keep to one orbital, so barriers beyond that change are less sure.", "In HSE06, DD-r²SCAN and HISS an atom moves by over 0.6 Å, so one straight vibration describes the change only roughly.", "In r²SCAN a curve has a hump between the minima, so the straight line is a poor path, and its barriers, phonon energies and cross-sections may be far off."]}, "run_times": ["HSE06 relaxation and search for lower electronic states in our DFT code, 4 runs (144 atoms): 25 to 44 s each on one H100.", "HSE06 in our DFT code: both charges' relaxations, the points of both curves, and the searches for lower electronic states (144 atoms): 269 s on one H100.", "HSE06 relaxation of the perfect supercell, and band edges in the primitive cell, in our DFT code (144 atoms): 16 s on one H200.", "HSE06 electron–phonon couplings with the band edges in our DFT code (144 atoms): 67 s on one H100.", "DD-r²SCAN in our DFT code: both charges' relaxations, the points of both curves, and the searches for lower electronic states (144 atoms): 376 s on one H100.", "DD-r²SCAN relaxation of the perfect supercell, and band edges in the primitive cell, in our DFT code (144 atoms): 24 s on one H200.", "HISS in our DFT code: both charges' relaxations, the points of both curves, and the searches for lower electronic states (144 atoms): 375 s on one H100.", "HISS relaxation of the perfect supercell, and band edges in the primitive cell, in our DFT code (144 atoms): 33 s on one H200.", "r²SCAN in our DFT code: both charges' relaxations, the points of both curves, and the searches for lower electronic states (144 atoms): 1,162 s on 32 vCPUs (AMD EPYC 9755).", "r²SCAN relaxation of the perfect supercell, and band edges in the primitive cell, in our DFT code (144 atoms): 12 s on 32 vCPUs (AMD EPYC)."]}